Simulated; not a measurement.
{"formula": "YSc11", "space_group": "P6/mmm", "property": "magnetic moments under pressure", "method": {"name": "r²SCAN, from cells of slightly less and more volume with the shape and atoms relaxed, at 0 K", "program": "dft", "known_error": "In our tests of r²SCAN on three strongly magnetic metals, the net moment's fall with pressure was within 12% of the measured one in two of them, but three times too small in YFe₂, and in 29 crystals whose d ln m/d ln V was 1 or more, another meta-GGA found no magnetic order in half, and typically differed by a factor of two in the rest."}, "caution": "Some of these results are doubtful; see the notes after them.", "values": {"log_moment_slope_with_log_volume": 0.3, "hydrostatic_bulk_modulus_GPa": 51.9}, "structure": {"cell": {"a": 10.524, "c": 3.241}, "sites": [["Y", "1a", 0, 0, 0], ["Sc", "2c", "1/3", "2/3", 0], ["Sc", "3f", 0.5, 0, 0], ["Sc", "6m", 0.1781, 0.3562, 0.5]], "relaxed_in": "r²SCAN", "starting_structure": "a calculated one from the Alexandria database"}, "ground_state": {"method": "r²SCAN", "program": "dft", "energy_above_hull_meV_per_atom": 65, "magnetic_order": "ferromagnetic", "kind_of_order_is_decided_in_this_method": false}, "notes_on_the_results": {"notes": ["With 2% less and more volume (steps of 0.02 in ln V), and the shape and atoms relaxed, in the same magnetic order, the pressure changes by +1.07 and −1.01 GPa, which is a bulk modulus of 51.9 GPa. Each 1% of volume changes a by 0.33% and c by 0.35%.", "The integral of the spin density's size, which is 0.66 μB per atom, changes by −0.78% when squeezed and by +0.44% when stretched, so d ln m/d ln V is 0.30. The net moment changes by −0.055 and +0.026 μB per formula unit.", "Its elastic constants didn't settle whether the structure is mechanically stable, and these results are for it with its symmetry kept.", "The remaining notes are on the crystal's structure and ground state.", "The magnetic order is undecided, since the lowest states are too close to rank with confidence. DFT often gives a metal weak moments that the real one lacks, so this one's may not be real."]}, "run_times": {"this_property": ["r²SCAN relaxation in a fixed cell, 5 runs (12 atoms, 375 k-points, spin-polarised): from 31 s (1 step) to 48 s (3 steps) on 16 vCPUs (AMD EPYC), summing to 3.3 min."]}}